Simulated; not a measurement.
{"formula": "Tl2ZnGeSe4", "space_group": "I-42m", "property": "electric field gradients and quadrupole couplings", "method": {"name": "r²SCAN+rVV10", "program": "dft", "known_error": "In our tests on 74 crystals, 83 quadrupole couplings of various elements lay typically 10% from the measured ones, and within 25% four times in five, though small ones can be far off."}, "notes": ["The gradients are for atoms at rest. Vzz is the tensor's principal value of largest size. A coupling is the size of eQVzz/h, for the isotope's tabulated quadrupole moment Q (Stone, IAEA, INDC(NDS)-0833, 2021).", "Spin–orbit coupling is left out, which can move the gradients at and beside Tl. In our tests it moved some heavy elements' by next to nothing, and Bi's in Bi₂Se₃ by over half.", "We haven't compared a gradient at Tl with measurement, so the known error doesn't cover it.", "The remaining notes are on the crystal's structure and ground state.", "Without spin–orbit coupling, a narrow gap in r²SCAN+rVV10 of a compound of Sb, Te, Hg or Tl can be too wide as well as too narrow.", "With spin–orbit coupling a gap in r²SCAN+rVV10 is usually too narrow, so it needn't be nearer the real one than the gap without."], "values": {"sites": {"Tl": {"Vzz_1e21_V_per_m2": -4.1, "asymmetry": 0.23}, "Zn": {"Vzz_1e21_V_per_m2": -1.83, "asymmetry": 0.0, "Vzz_axis": "along c", "isotope": "67Zn", "quadrupole_coupling_size_MHz": 5.41, "highest_NQR_line_MHz": 1.62}, "Ge": {"Vzz_1e21_V_per_m2": -0.85, "asymmetry": 0.0, "isotope": "73Ge", "quadrupole_coupling_size_MHz": 4.01, "highest_NQR_line_MHz": 0.669}, "Se": {"Vzz_1e21_V_per_m2": 28.2, "asymmetry": 0.34}}}, "structure": {"cell": {"a": 8.005, "c": 6.439}, "sites": [["Tl", "4c", 0, 0.5, 0], ["Zn", "2a", 0, 0, 0], ["Ge", "2b", 0, 0, 0.5], ["Se", "8i", 0.1615, 0.1615, 0.2633]], "relaxed_in": "r²SCAN+rVV10", "starting_structure": "a calculated one, made by putting other elements into a structure from the Materials Project or the Crystallography Open Database and relaxing it with the learned potential PET-OMat"}, "ground_state": {"method": "r²SCAN+rVV10", "program": "dft", "energy_above_hull_meV_per_atom": 0, "magnetic_order": "none"}, "run_times": {"this_property": ["r²SCAN+rVV10 single point with electric field gradients (8 atoms, 192 k-points): 35 s on 4 vCPUs (Intel Xeon)."]}}